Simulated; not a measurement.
{"formula": "Ba2Mg4Ge3Bi", "space_group": "P-4m2", "property": "electric field gradients and quadrupole couplings", "method": {"name": "r²SCAN", "program": "dft", "known_error": "In our tests on 74 crystals, 83 quadrupole couplings of various elements lay typically 10% from the measured ones, and within 25% four times in five, though small ones can be far off."}, "notes": ["The gradients are for atoms at rest. Vzz is the tensor's principal value of largest size. A coupling is the size of eQVzz/h, for the isotope's tabulated quadrupole moment Q (Stone, IAEA, INDC(NDS)-0833, 2021, and for Bi arXiv:2503.19488). A site's number counts its element's sites in the structure's order. The gradients are calculated with harder PAW data than usual, which can change the gradients at elements other than Bi by about a tenth.", "Spin–orbit coupling is left out, which can move the gradients at and beside Bi. In our tests it moved some heavy elements' by next to nothing, and Bi's in Bi₂Se₃ by over half."], "values": {"sites": {"Ba": {"Vzz_1e21_V_per_m2": 3.77, "asymmetry": 0.42, "isotope": "137Ba", "quadrupole_coupling_size_MHz": 21.5, "highest_NQR_line_MHz": 11.1}, "Mg1": {"Vzz_1e21_V_per_m2": 0.26, "asymmetry": 0.0, "isotope": "25Mg", "quadrupole_coupling_size_MHz": 1.26, "highest_NQR_line_MHz": 0.377}, "Mg2": {"Vzz_1e21_V_per_m2": 0.25, "asymmetry": 0.0, "isotope": "25Mg", "quadrupole_coupling_size_MHz": 1.18, "highest_NQR_line_MHz": 0.355}, "Mg3": {"Vzz_1e21_V_per_m2": -1.58, "asymmetry": 0.17, "isotope": "25Mg", "quadrupole_coupling_size_MHz": 7.59, "highest_NQR_line_MHz": 2.26}, "Ge1": {"Vzz_1e21_V_per_m2": -16.9, "asymmetry": 0.0, "isotope": "73Ge", "quadrupole_coupling_size_MHz": 80.2, "highest_NQR_line_MHz": 13.4}, "Ge2": {"Vzz_1e21_V_per_m2": 0.63, "asymmetry": 0.47, "isotope": "73Ge", "quadrupole_coupling_size_MHz": 3.0, "highest_NQR_line_MHz": 0.491}, "Bi": {"Vzz_1e21_V_per_m2": -57.9, "asymmetry": 0.0, "Vzz_axis": "along c", "isotope": "209Bi", "quadrupole_coupling_size_MHz": 591, "highest_NQR_line_MHz": 98.5}}}, "structure": {"cell": {"a": 4.829, "c": 11.311}, "sites": [["Ba", "2g", 0, 0.5, 0.2462], ["Mg", "1a", 0, 0, 0], ["Mg", "1b", 0.5, 0.5, 0], ["Mg", "2g", 0, 0.5, 0.6397], ["Ge", "1c", 0.5, 0.5, 0.5], ["Ge", "2g", 0, 0.5, 0.8725], ["Bi", "1d", 0, 0, 0.5]], "relaxed_in": "r²SCAN", "starting_structure": "a calculated one from the Alexandria database"}, "ground_state": {"method": "r²SCAN", "program": "dft", "energy_above_hull_meV_per_atom": 75, "magnetic_order": "none"}, "notes_on_the_results": {"notes": ["By Löwdin's projections, Bi's p orbital along the axis of Vzz holds 1.49 electrons, and the two across it 1.21 each on average. These counts move charge from anions to cations, so they compare only between sites with like neighbours, and to about 0.03 electron. In our tests such counts followed large changes of a gradient, but not always those of about 10%.", "At Ba, Mg1, Mg2, Mg3, Ge1 and Ge2, a coarser mesh of k-points may change the gradient by up to a quarter, or by 0.04 × 10²¹ V/m² where it is small."]}, "run_times": {"this_property": ["r²SCAN single point with electric field gradients, 2 runs (10 atoms, 800 eV cutoff): 41 s (726 k-points) and 63 s (1,440 k-points) on 16 vCPUs (AMD EPYC).", "r²SCAN single point (10 atoms, 300 k-points): 37 s on 4 vCPUs (AMD EPYC).", "Together these used 30 vCPU-minutes."]}}